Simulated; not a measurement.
{"material": "Fm-3m VH₂(111) on Pnma Ni₂Si(100)", "family": "joints between two conductors", "design": {"substrate": "Ni2Si", "film": "VH2", "fit": 1}, "method": "One abrupt interface between two stoichiometric slabs in vacuum, at 0 K, with the film strained to the substrate. Indices are on the axes of each space group's standard setting. Each crystal was relaxed beforehand in r²SCAN+rVV10 in VASP. The learned potential PET-MAD ranked its faces and endings, and with D3 chose the arrangement, and but for magnetic metals and some other magnets set the film's thinning and inner displacements and each slab's far face, which DFT holds as they are. r²SCAN+rVV10 in our DFT code (PAW, 480 eV, dipole correction) relaxed up to 6 Å on each side of the interface, and the same atoms of each slab alone, for up to three pairs of endings. The values are those of the pair with the highest work of separation less the cost of its two cuts, which is the potential's less what the bare slabs gain in DFT.", "check_against_measurements": {"summary": "The works were compared with published values for 30 pairs. The 6 pairs of solid elements, whose values rest on estimated surface energies, were 0.27 J/m² off (root mean square), but the 24 of a metal on a carbide, nitride or boride, mostly measured as liquid drops and then raised by 28% (the median by which the solid metals' calculated surface energies exceed their liquids' measured surface tensions), were 1.3 J/m² too high on average, and their differences hardly beat predicting none (1.15 against 1.26 J/m²). The work functions of 41 faces, nearly all of elements, were 0.31 eV off, and 0.11 eV too low on average. Works between other compounds, and the distance, are unchecked. About a fifth of the library was added after this comparison: most of its magnets, ordered alloys and semimetals, every crystal of over 24 atoms, and those with Pr, Nd or a noble gas.", "properties": {"work of separation": {"bar": "missed, with an error in a change of 1.18 J/m², against a bar of 0.45 and 1.44 for predicting no change", "least_change_taken_as_resolved": "1.45 J/m²"}, "contact potential": {"bar": "missed, with an error in a change of 0.41 eV, against a bar of 0.30 and 0.82 for predicting no change", "least_change_taken_as_resolved": "0.45 eV"}}}, "warnings": ["VH₂ is taken to have no magnetic order, and so has no spin here, whether or not r²SCAN would give it a moment.", "Nothing tests how far the two crystals would react in time, or whether this interface could be grown. Other faces, endings or oxygen contents can give very different values."], "substrate": {"formula": "Ni2Si", "space_group": "Pnma", "lattice_lengths_A": [4.913, 3.698, 6.996], "face": "(100)", "cells_in_the_ending": 1, "outer_planes_before_relaxing": "Ni, Ni at 0.4 Å, NiSi at 1.1 Å, NiSi at 1.7 Å", "on_the_relaxed_bare_face": "each element's outermost atom lies at a depth of 0.0 Å for Ni and 0.8 Å for Si", "bare_work_function_eV": 4.57}, "film": {"formula": "VH2", "space_group": "Fm-3m", "lattice_lengths_A": [4.182, 4.182, 4.182], "face": "(111)", "cells_in_the_ending": 1, "outer_planes_before_relaxing": "H, V at 0.6 Å, H at 1.2 Å, H at 2.4 Å", "on_the_relaxed_bare_face": "each element's outermost atom lies at a depth of 0.0 Å for H and 0.8 Å for V", "note": "The lattice lengths are the unstrained crystal's, and the bare levels the strained film's.", "bare_work_function_eV": 4.49}, "fit": "10 cells of VH₂(111) on 3 of Ni₂Si(100), with [2-31] along [011], in 77.6 Å² and 210 atoms; the film is strained by +4.7% and −2.1% in the plane and −0.7% along its normal", "values": {"work_of_separation_J_per_m2": 2.67, "shortest_distance_across_A": 1.58, "contact_potential_eV": -0.09}, "standard_errors": {}, "definitions": {"work_of_separation_J_per_m2": "The energy to part the interface into two relaxed slabs, with the film still strained.", "shortest_distance_across_A": "The shortest distance between an atom of the substrate and one of the film.", "contact_potential_eV": "The film's work function less the substrate's, on the bare faces that join."}, "search": ["the learned potential PET-MAD, with D3's dispersion, relaxed 48 placings of 3 pairs of endings, and has a work of separation of 3.13 J/m² for this one", "Ni₂Si ends, before relaxing and in one cell of its face, in Ni, Ni at 0.4 Å, NiSi at 1.1 Å, NiSi at 1.7 Å", "VH₂ ends, before relaxing and in one cell of its face, in H, V at 0.6 Å, H at 1.2 Å, H at 2.4 Å"], "other_endings": ["in the same DFT with Ni₂Si ending in Ni, NiSi at 0.7 Å, NiSi at 1.3 Å, Ni at 2.0 Å, which ranks 0.19 J/m² behind: contact potential −0.34 eV and work of separation 2.40 J/m², with a bare work function of 4.82 eV for Ni₂Si and H–Ni nearest across (its joined cell's furthest atom, of Si, moved 0.49 Å)", "in the same DFT with Ni₂Si ending in NiSi, NiSi at 0.7 Å, Ni at 1.4 Å, Ni at 1.8 Å, which ranks 0.39 J/m² behind: contact potential −0.15 eV and work of separation 2.30 J/m², with a bare work function of 4.64 eV for Ni₂Si and H–Ni nearest across (its joined cell's furthest atom, of Ni, moved 0.36 Å)"], "bonding": "shortest distance across 1.58 Å (H–Ni, the film's atom first); contacts within 1.17 times their covalent radii and 0.7 Å of both atoms' shortest: H–Ni 9.0 per nm² at 1.58–1.81 Å, V–Ni 5.2 per nm² at 2.39–2.85 Å, V–Si 2.6 per nm² at 2.87–3.04 Å", "structure": {"cell_A": [[3.698, 6.996, 0.0], [-7.396, 6.996, 0.0], [0.0, 0.0, 34.56]], "symbols": "Ni Si Si Ni Ni Ni Ni Si Si Ni Ni Ni Ni Si Si Ni Ni Ni Ni Si Si Ni Ni Ni Ni Si Si Ni Ni Ni Ni Si Si Ni Ni Ni Ni Si Si Ni Ni Ni Ni Si Si Ni Ni Ni Ni Si Si Ni Ni Ni Ni Si Si Ni Ni Ni Ni Si Si Ni Ni Ni Ni Si Si Ni Ni Ni Ni Si Si Ni Ni Ni Ni Si Si Ni Ni Ni Ni Si Si Ni Ni Ni H V H H V H H V H H V H H V H H V H H V H H V H H V H H V H H V H H V H H V H H V H H V H H V H H V H H V H H V H H V H H V H H V H H V H H V H H V H H V H H V H H V H H V H H V H H V H H V H H V H H V H H V H H V H H V H H V H H V H H V H", "substrate_atoms": 90, "positions_from_the_learned_potential_A": [[-2.77, 7.45, 6.86], [-2.77, 9.73, 6.94], [-4.62, 6.28, 7.32], [-0.92, 10.98, 7.45], [-0.92, 8.61, 8.02], [-2.77, 12.43, 8.42], [-2.77, 10.05, 9.22], [-2.77, 7.74, 9.18], [-0.92, 11.26, 9.72], [-4.62, 6.56, 9.8], [-0.93, 8.96, 10.51], [-2.77, 11.97, 10.91], [-2.77, 7.41, 11.49], [-2.77, 9.7, 11.69], [-4.62, 6.2, 12.1], [-0.92, 10.91, 12.28], [-0.92, 8.46, 12.92], [-2.78, 12.49, 13.33], [-2.77, 10.03, 13.95], [-2.77, 7.76, 14.05], [-0.9, 11.22, 14.57], [-4.63, 6.52, 14.67], [-0.87, 9.04, 15.39], [-2.77, 11.81, 15.73], [-2.78, 7.32, 16.24], [-2.79, 9.59, 16.77], [-4.65, 6.1, 16.95], [-0.97, 10.81, 17.39], [-1.0, 8.28, 17.71], [-2.85, 12.32, 18.03], [-6.47, 7.45, 6.86], [0.92, 2.73, 6.94], [2.77, 6.28, 7.32], [-4.62, 10.98, 7.45], [-4.62, 8.61, 8.02], [0.93, 5.44, 8.42], [0.92, 3.05, 9.22], [-6.47, 7.74, 9.18], [-4.62, 11.26, 9.72], [2.77, 6.56, 9.8], [-4.62, 8.96, 10.51], [0.92, 4.97, 10.91], [-6.47, 7.41, 11.49], [0.92, 2.7, 11.69], [2.77, 6.2, 12.1], [-4.62, 10.91, 12.28], [-4.63, 8.46, 12.91], [0.93, 5.5, 13.34], [0.91, 3.03, 13.93], [-6.47, 7.77, 14.08], [-4.64, 11.24, 14.57], [2.78, 6.56, 14.68], [-4.64, 9.02, 15.34], [0.89, 4.79, 15.78], [-6.44, 7.34, 16.3], [0.93, 2.56, 16.89], [2.78, 6.11, 16.89], [-4.67, 10.83, 17.28], [-4.54, 8.34, 17.68], [0.95, 5.5, 18.06], [0.92, 7.45, 6.86], [-2.77, 2.73, 6.94], [-0.92, 6.28, 7.32], [-0.92, 3.98, 7.45], [-0.92, 1.61, 8.02], [-2.77, 5.44, 8.42], [-2.77, 3.05, 9.22], [0.93, 7.74, 9.18], [-0.92, 4.26, 9.72], [-0.92, 6.56, 9.8], [-0.93, 1.97, 10.51], [-2.77, 4.97, 10.91], [0.92, 7.41, 11.49], [-2.77, 2.7, 11.69], [-0.92, 6.2, 12.1], [-0.92, 3.92, 12.28], [-0.93, 1.46, 12.93], [-2.78, 5.48, 13.36], [-2.77, 3.03, 13.91], [0.93, 7.78, 14.11], [-0.94, 4.24, 14.54], [-0.92, 6.54, 14.68], [-0.96, 2.08, 15.44], [-2.75, 4.66, 15.85], [0.93, 7.38, 16.34], [0.92, 9.54, 17.15], [-0.92, 6.1, 16.91], [-0.92, 3.82, 17.5], [-0.81, 1.24, 17.77], [-2.78, 5.59, 18.04], [-2.3, 9.1, 27.7], [-2.79, 7.47, 26.94], [-4.07, 8.63, 26.43], [-2.81, 7.48, 25.19], [-4.08, 8.64, 24.6], [-2.39, 9.1, 24.02], [-4.07, 8.64, 22.79], [-2.39, 9.11, 22.19], [-2.91, 7.46, 21.63], [-2.38, 9.13, 20.37], [-2.91, 7.49, 19.85], [-4.18, 8.59, 19.2], [-3.04, 11.9, 27.7], [-3.53, 10.27, 26.94], [-4.81, 11.43, 26.43], [-3.55, 10.27, 25.19], [-4.82, 11.43, 24.6], [-3.13, 11.89, 24.02], [-4.82, 11.42, 22.79], [-3.14, 11.89, 22.18], [-3.65, 10.26, 21.55], [-3.14, 11.9, 20.4], [-3.59, 10.29, 19.69], [-4.91, 11.34, 19.04], [-4.52, 7.0, 27.7], [-5.01, 5.37, 26.94], [-6.29, 6.53, 26.43], [-5.03, 5.38, 25.19], [-6.3, 6.54, 24.6], [-4.61, 7.0, 24.02], [-6.3, 6.53, 22.79], [-4.61, 7.01, 22.21], [-5.14, 5.36, 21.68], [-4.61, 7.0, 20.41], [-5.06, 5.3, 19.9], [-6.4, 6.43, 19.24], [1.4, 5.6, 27.7], [0.91, 3.97, 26.94], [-0.37, 5.13, 26.43], [0.89, 3.98, 25.19], [-0.38, 5.14, 24.6], [1.31, 5.6, 24.02], [-0.37, 5.14, 22.8], [1.32, 5.58, 22.2], [0.81, 3.94, 21.61], [1.29, 5.58, 20.42], [0.83, 3.89, 19.77], [-0.45, 5.06, 19.27], [-0.08, 0.71, 27.7], [3.13, 6.07, 26.94], [1.84, 7.23, 26.43], [3.1, 6.08, 25.19], [1.83, 7.24, 24.6], [-0.17, 0.7, 24.02], [1.84, 7.22, 22.8], [-0.17, 0.69, 22.2], [3.0, 6.06, 21.59], [-0.21, 0.68, 20.41], [2.91, 6.09, 19.73], [1.67, 7.3, 19.22], [-5.26, 9.8, 27.7], [-5.75, 8.17, 26.94], [0.36, 2.33, 26.43], [-5.77, 8.17, 25.19], [0.36, 2.34, 24.6], [-5.35, 9.79, 24.02], [0.39, 2.31, 22.79], [-5.32, 9.78, 22.18], [-5.87, 8.15, 21.6], [-5.29, 9.75, 20.36], [-5.95, 8.13, 19.78], [0.21, 2.28, 19.18], [0.66, 8.4, 27.7], [0.17, 6.77, 26.94], [-1.11, 7.93, 26.43], [0.15, 6.78, 25.19], [-1.12, 7.94, 24.6], [0.57, 8.4, 24.02], [-1.13, 7.95, 22.8], [0.57, 8.39, 22.24], [0.05, 6.75, 21.66], [0.53, 8.4, 20.45], [-0.0, 6.76, 19.86], [-1.22, 7.96, 19.25], [-0.82, 3.5, 27.7], [-1.31, 1.87, 26.94], [-2.59, 3.03, 26.43], [-1.33, 1.88, 25.19], [-2.6, 3.04, 24.6], [-0.91, 3.5, 24.02], [-2.6, 3.03, 22.81], [-0.87, 3.49, 22.26], [-1.43, 1.85, 21.7], [-0.79, 3.44, 20.49], [-1.49, 1.91, 19.9], [-2.7, 3.04, 19.28], [-3.78, 4.2, 27.7], [-0.57, 9.57, 26.94], [-1.85, 10.73, 26.43], [-0.59, 9.57, 25.19], [-1.86, 10.73, 24.6], [-3.87, 4.2, 24.02], [-1.88, 10.73, 22.8], [-3.87, 4.19, 22.26], [-0.69, 9.55, 21.67], [-3.81, 4.18, 20.49], [-0.67, 9.6, 19.86], [-1.8, 10.76, 19.01], [-1.56, 6.3, 27.7], [-2.05, 4.67, 26.94], [-3.33, 5.83, 26.43], [-2.07, 4.68, 25.19], [-3.34, 5.84, 24.6], [-1.65, 6.3, 24.02], [-3.35, 5.85, 22.8], [-1.64, 6.31, 22.24], [-2.16, 4.66, 21.77], [-1.65, 6.31, 20.46], [-2.05, 4.55, 20.01], [-3.35, 5.77, 19.49]], "relaxed_positions_A": [[-2.77, 7.45, 6.86], [-2.77, 9.73, 6.94], [-4.62, 6.28, 7.32], [-0.92, 10.98, 7.45], [-0.92, 8.61, 8.02], [-2.77, 12.43, 8.42], [-2.77, 10.05, 9.22], [-2.77, 7.74, 9.18], [-0.92, 11.26, 9.72], [-4.62, 6.56, 9.8], [-0.93, 8.96, 10.51], [-2.77, 11.97, 10.91], [-2.77, 7.41, 11.49], [-2.77, 9.7, 11.69], [-4.62, 6.2, 12.1], [-0.92, 10.91, 12.28], [-0.91, 8.43, 12.94], [-2.78, 12.55, 13.37], [-2.76, 10.06, 13.92], [-2.77, 7.81, 14.14], [-0.91, 11.27, 14.56], [-4.62, 6.56, 14.72], [-0.9, 9.11, 15.43], [-2.78, 11.76, 15.79], [-2.8, 7.36, 16.3], [-2.8, 9.6, 16.93], [-4.64, 6.1, 16.97], [-0.95, 10.83, 17.47], [-0.99, 8.29, 17.74], [-2.81, 12.41, 18.09], [-6.47, 7.45, 6.86], [0.92, 2.73, 6.94], [2.77, 6.28, 7.32], [-4.62, 10.98, 7.45], [-4.62, 8.61, 8.02], [0.93, 5.44, 8.42], [0.92, 3.05, 9.22], [-6.47, 7.74, 9.18], [-4.62, 11.26, 9.72], [2.77, 6.56, 9.8], [-4.62, 8.96, 10.51], [0.92, 4.97, 10.91], [-6.47, 7.41, 11.49], [0.92, 2.7, 11.69], [2.77, 6.2, 12.1], [-4.62, 10.91, 12.28], [-4.62, 8.43, 12.94], [0.93, 5.56, 13.37], [0.91, 3.06, 13.93], [-6.47, 7.82, 14.17], [-4.63, 11.28, 14.53], [2.78, 6.57, 14.74], [-4.62, 9.1, 15.38], [0.91, 4.78, 15.81], [-6.44, 7.35, 16.34], [0.94, 2.59, 16.91], [2.77, 6.13, 16.96], [-4.68, 10.87, 17.44], [-4.59, 8.34, 17.73], [0.91, 5.52, 18.11], [0.92, 7.45, 6.86], [-2.77, 2.73, 6.94], [-0.92, 6.28, 7.32], [-0.92, 3.98, 7.45], [-0.92, 1.61, 8.02], [-2.77, 5.44, 8.42], [-2.77, 3.05, 9.22], [0.93, 7.74, 9.18], [-0.92, 4.26, 9.72], [-0.92, 6.56, 9.8], [-0.93, 1.97, 10.51], [-2.77, 4.97, 10.91], [0.92, 7.41, 11.49], [-2.77, 2.7, 11.69], [-0.92, 6.2, 12.1], [-0.92, 3.92, 12.28], [-0.92, 1.43, 12.95], [-2.77, 5.54, 13.38], [-2.77, 3.05, 13.9], [0.93, 7.82, 14.21], [-0.93, 4.28, 14.54], [-0.92, 6.57, 14.73], [-0.96, 2.12, 15.46], [-2.75, 4.69, 15.85], [0.94, 7.4, 16.39], [0.93, 9.55, 17.22], [-0.93, 6.12, 16.94], [-0.91, 3.84, 17.52], [-0.79, 1.27, 17.82], [-2.77, 5.58, 18.07], [-2.34, 9.08, 27.81], [-2.83, 7.45, 27.04], [-4.12, 8.6, 26.53], [-2.86, 7.45, 25.3], [-4.13, 8.61, 24.7], [-2.43, 9.07, 24.13], [-4.09, 8.63, 22.89], [-2.41, 9.09, 22.29], [-2.93, 7.45, 21.7], [-2.36, 9.14, 20.45], [-2.86, 7.49, 19.92], [-4.18, 8.57, 19.27], [-3.08, 11.88, 27.81], [-3.57, 10.25, 27.04], [-4.86, 11.4, 26.53], [-3.6, 10.25, 25.3], [-4.87, 11.41, 24.7], [-3.17, 11.87, 24.13], [-4.82, 11.4, 22.88], [-3.14, 11.87, 22.28], [-3.66, 10.24, 21.63], [-3.14, 11.88, 20.48], [-3.59, 10.26, 19.78], [-4.94, 11.35, 19.13], [-4.56, 6.98, 27.81], [-5.05, 5.35, 27.04], [-6.34, 6.51, 26.53], [-5.07, 5.35, 25.3], [-6.34, 6.51, 24.7], [-4.65, 6.97, 24.13], [-6.31, 6.51, 22.89], [-4.62, 7.01, 22.31], [-5.14, 5.36, 21.75], [-4.58, 6.98, 20.48], [-5.03, 5.27, 19.98], [-6.41, 6.43, 19.35], [1.35, 5.58, 27.81], [0.86, 3.95, 27.04], [-0.42, 5.11, 26.53], [0.84, 3.95, 25.3], [-0.43, 5.11, 24.7], [1.27, 5.57, 24.13], [-0.38, 5.13, 22.9], [1.31, 5.57, 22.3], [0.79, 3.93, 21.7], [1.28, 5.55, 20.51], [0.82, 3.85, 19.87], [-0.4, 5.08, 19.27], [-0.13, 0.68, 27.81], [3.08, 6.05, 27.04], [1.8, 7.2, 26.53], [3.06, 6.05, 25.3], [1.79, 7.21, 24.7], [-0.21, 0.68, 24.13], [1.82, 7.21, 22.9], [-0.18, 0.67, 22.31], [2.99, 6.04, 21.67], [-0.19, 0.66, 20.51], [2.89, 6.08, 19.83], [1.64, 7.29, 19.29], [-5.3, 9.78, 27.81], [-5.79, 8.15, 27.04], [0.32, 2.31, 26.53], [-5.81, 8.15, 25.3], [0.31, 2.31, 24.7], [-5.39, 9.77, 24.13], [0.37, 2.31, 22.89], [-5.34, 9.77, 22.28], [-5.88, 8.14, 21.69], [-5.28, 9.74, 20.45], [-5.92, 8.11, 19.88], [0.18, 2.21, 19.23], [0.61, 8.38, 27.81], [0.12, 6.75, 27.04], [-1.16, 7.9, 26.53], [0.1, 6.75, 25.3], [-1.17, 7.91, 24.7], [0.53, 8.37, 24.13], [-1.15, 7.94, 22.9], [0.56, 8.38, 22.35], [0.04, 6.74, 21.78], [0.54, 8.4, 20.55], [-0.0, 6.78, 20.01], [-1.19, 7.96, 19.3], [-0.86, 3.48, 27.81], [-1.36, 1.85, 27.04], [-2.64, 3.01, 26.53], [-1.38, 1.85, 25.3], [-2.65, 3.01, 24.7], [-0.95, 3.47, 24.13], [-2.61, 3.03, 22.91], [-0.89, 3.48, 22.35], [-1.44, 1.83, 21.8], [-0.79, 3.42, 20.56], [-1.48, 1.87, 20.02], [-2.69, 2.99, 19.38], [-3.82, 4.18, 27.81], [-0.62, 9.55, 27.04], [-1.9, 10.7, 26.53], [-0.64, 9.55, 25.3], [-1.91, 10.71, 24.7], [-3.91, 4.17, 24.13], [-1.89, 10.72, 22.9], [-3.88, 4.19, 22.34], [-0.71, 9.55, 21.75], [-3.77, 4.17, 20.56], [-0.66, 9.6, 19.95], [-1.8, 10.76, 19.06], [-1.6, 6.28, 27.81], [-2.09, 4.65, 27.04], [-3.38, 5.81, 26.53], [-2.12, 4.65, 25.3], [-3.39, 5.81, 24.7], [-1.69, 6.27, 24.13], [-3.36, 5.84, 22.9], [-1.66, 6.3, 22.33], [-2.17, 4.65, 21.81], [-1.64, 6.28, 20.53], [-2.04, 4.54, 20.04], [-3.34, 5.79, 19.53]], "largest_force_eV_per_A": 0.062}, "run_times": ["structure search with the learned potential PET-MAD and D3 (210 atoms): 471 s on 16 vCPUs (AMD EPYC).", "r²SCAN+rVV10 relaxation of a slab in our DFT code, 7 runs (90 to 210 atoms): 119 to 505 s each on 16 vCPUs (Intel Xeon).", "r²SCAN+rVV10 single point of a slab in our DFT code, 7 runs (90 to 210 atoms): 87 to 915 s each on 16 vCPUs (Intel Xeon)."]}